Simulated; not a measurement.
{"material": "β-Al₀.₂₅In₀.₂₅Ga₁.₅O₃/β-Al₀.₇₅In₀.₅Ga₀.₇₅O₃ on β-Ga₂O₃(010)", "family": "junctions of β-Ga₂O₃'s alloys", "design": {"substrate": "beta-Ga2O3", "face": "010", "first": "beta-Al0.25In0.25Ga1.5O3", "second": "beta-Al0.75In0.5Ga0.75O3"}, "junction": "β-Al₀.₂₅In₀.₂₅Ga₁.₅O₃/β-Al₀.₇₅In₀.₅Ga₀.₇₅O₃ on β-Ga₂O₃(010)", "structure": "β-gallia", "substrate": "β-Ga₂O₃", "face": "(010)", "method": {"program": "dft", "version": "0.2.0 for most permittivities and relaxations of superlattices", "settings": "PAW at 520 eV. Each layer is relaxed in r²SCAN as a strained bulk crystal. Its band edges are those of a dielectric-dependent hybrid, which is PBE0 with its share of exact exchange set once to the inverse of the layer's electronic permittivity in r²SCAN. r²SCAN adds the shifts from a finer k-mesh and from spin–orbit coupling. The potentials at the atoms of an r²SCAN superlattice line up the two layers, whose middles are held while the interfaces relax, and the barriers are the mean of its two interfaces'."}, "check_against_measurements": {"summary": "The barrier for electrons was compared with 10 measured junctions of β-(Al,Ga)₂O₃ on β-Ga₂O₃ (Bhuiyan et al., 2020, 2021 and 2023; Wakabayashi et al., 2018), each a valence offset from photoemission plus measured gaps, with up to 52% Al, which was rounded to eighths. Its mean error was 0.07 eV in a value and 0.12 eV in a change between two junctions, but nine of the ten come from one laboratory and are uncertain by 0.15 to 0.2 eV, and four are on (100), which isn't offered here since its calculated value depends by up to 0.2 eV on where the alloy's cell is cut. The barrier for holes, on which the type of alignment rests, failed its check, and the face's effect, alloys with In or more Al, other substrates and the gaps are unchecked.", "properties": {"barrier for electrons": {"bar": "met", "least_change_taken_as_resolved": "0.2 eV"}}, "failed": {"barrier for holes": "an error in a change of 0.133 eV, against a bar of 0.06 and 0.125 for predicting no change"}}, "warnings": "An alloy is one small ordered cell, the interfaces are undoped, and the atoms don't vibrate. Whether a layer could be grown, or would relax its strain, separate or take another structure, is untested.", "definitions": "The barrier for electrons is the second layer's conduction edge less the first's, and that for holes is the first's valence edge less the second's. Of the four methods, the last is the result, and the only one that the check against measurements speaks of. The substrate only sets the lattice in the plane. Strain is positive under tension, against a lattice that in an alloy is interpolated linearly between calculated ones.", "barriers_from_the_first_layer_into_the_second_eV": {"r²SCAN": {"electrons": -0.028, "holes": -0.104}, "HSE06": {"electrons": -0.075, "holes": -0.107}, "dielectric-dependent hybrid": {"electrons": -0.035, "holes": -0.022}, "that hybrid with spin–orbit coupling": {"electrons": -0.035, "holes": -0.021}}, "calculated_alignment": "between straddling and staggered, as one barrier is under 0.1 eV", "layers": [{"material": "β-Al₀.₂₅In₀.₂₅Ga₁.₅O₃", "is_an_ordered_model_of_an_alloy": true, "strains_along_the_cell_vectors_in_the_plane_percent": [-0.5, -1.02], "principal_strains_in_the_plane_percent": [-1.34, -0.37], "strain_along_the_growth_percent": 0.46, "mean_bonds_A": {"In–O": 2.131, "Ga–O": 2.003, "Al–O": 1.948, "Ga–O in tetrahedra": 1.842}, "electronic_permittivity_r2scan": 3.69, "share_of_exact_exchange": 0.271, "orbitals_of_the_edges_r2scan": {"valence": {"O 2p": 0.985, "Ga 3d": 0.011}, "conduction": {"O 2s": 0.306, "O 2p": 0.038, "In 5s": 0.12, "Ga 4s": 0.487, "Ga 4p": 0.011, "Al 3s": 0.038}}, "gap_eV": {"r²SCAN": 2.966, "HSE06": 4.083, "dielectric-dependent hybrid": 5.015, "that hybrid with spin–orbit coupling": 5.016}, "structure_before_relaxing_A": {"symbols": ["O", "O", "O", "O", "O", "O", "O", "O", "O", "O", "O", "O", "In", "Ga", "Ga", "Al", "Ga", "Ga", "Ga", "Ga"], "cell": [[5.809, 0.0, 0.0], [-2.925066, 11.899769, 0.0], [0.0, 0.0, 3.08582]], "positions": [[0.156354, 1.963462, 0.0], [2.764431, 2.05866, 0.0], [0.04208, 5.902285, 0.0], [2.841854, 5.997484, 0.0], [0.119503, 9.841109, 0.0], [2.72758, 9.936307, 0.0], [4.304387, 0.047599, 1.54291], [1.582036, 3.891225, 1.54291], [4.190113, 3.986423, 1.54291], [-1.306179, 7.913346, 1.54291], [1.301898, 8.008545, 1.54291], [-1.420453, 11.85217, 1.54291], [2.990452, 4.045922, 0.0], [-0.106518, 7.853848, 0.0], [1.356015, 1.903963, 1.54291], [1.527919, 9.995806, 1.54291], [4.354899, 1.070979, 0.0], [-1.470965, 10.82879, 0.0], [-0.008432, 4.878905, 1.54291], [2.892366, 7.020864, 1.54291]]}, "structure_after_relaxing_A": {"symbols": ["O", "O", "O", "O", "O", "O", "O", "O", "O", "O", "O", "O", "In", "Ga", "Ga", "Al", "Ga", "Ga", "Ga", "Ga"], "cell": [[5.809, 0.0, 0.0], [-2.925066, 11.899769, 0.0], [0.0, 0.0, 3.084163]], "positions": [[0.108369, 1.820526, 0.0], [2.705071, 1.898684, 0.0], [0.097661, 5.990014, 0.0], [2.887297, 6.192791, 0.0], [0.155158, 9.88106, 0.0], [2.656668, 9.942785, 0.0], [4.295977, -0.058725, 1.542082], [1.487696, 3.821811, 1.542082], [4.365185, 3.966412, 1.542082], [-1.253187, 8.006634, 1.542082], [1.317648, 8.125497, 1.542082], [-1.466552, 11.758752, 1.542082], [2.988538, 4.06399, 0.0], [-0.062183, 7.920304, 0.0], [1.283253, 1.776055, 1.542082], [1.506962, 10.015277, 1.542082], [4.30332, 0.946083, 0.0], [-1.503131, 10.758053, 0.0], [0.044103, 4.976214, 1.542082], [2.921489, 7.195474, 1.542082]]}}, {"material": "β-Al₀.₇₅In₀.₅Ga₀.₇₅O₃", "is_an_ordered_model_of_an_alloy": true, "strains_along_the_cell_vectors_in_the_plane_percent": [-0.58, -1.57], "principal_strains_in_the_plane_percent": [-2.19, -0.32], "strain_along_the_growth_percent": 1.06, "mean_bonds_A": {"In–O": 2.129, "Al–O": 1.969, "Al–O in tetrahedra": 1.795, "Ga–O in tetrahedra": 1.834}, "electronic_permittivity_r2scan": 3.53, "share_of_exact_exchange": 0.284, "orbitals_of_the_edges_r2scan": {"valence": {"O 2p": 0.988, "Ga 3d": 0.006}, "conduction": {"O 2s": 0.274, "O 2p": 0.111, "In 5s": 0.217, "In 5p": 0.017, "Al 3s": 0.091, "Al 3p": 0.006, "Ga 4s": 0.274, "Ga 4p": 0.01}}, "gap_eV": {"r²SCAN": 2.834, "HSE06": 3.902, "dielectric-dependent hybrid": 4.958, "that hybrid with spin–orbit coupling": 4.96}, "structure_before_relaxing_A": {"symbols": ["O", "O", "O", "O", "O", "O", "O", "O", "O", "O", "O", "O", "In", "In", "Al", "Al", "Al", "Ga", "Ga", "Ga"], "cell": [[5.809, 0.0, 0.0], [-2.925066, 11.899769, 0.0], [0.0, 0.0, 3.107559]], "positions": [[0.156354, 1.963462, 0.0], [2.764431, 2.05866, 0.0], [0.04208, 5.902285, 0.0], [2.841854, 5.997484, 0.0], [0.119503, 9.841109, 0.0], [2.72758, 9.936307, 0.0], [4.304387, 0.047599, 1.553779], [1.582036, 3.891225, 1.553779], [4.190113, 3.986423, 1.553779], [-1.306179, 7.913346, 1.553779], [1.301898, 8.008545, 1.553779], [-1.420453, 11.85217, 1.553779], [2.990452, 4.045922, 0.0], [-0.106518, 7.853848, 0.0], [1.356015, 1.903963, 1.553779], [1.527919, 9.995806, 1.553779], [4.354899, 1.070979, 0.0], [-1.470965, 10.82879, 0.0], [-0.008432, 4.878905, 1.553779], [2.892366, 7.020864, 1.553779]]}, "structure_after_relaxing_A": {"symbols": ["O", "O", "O", "O", "O", "O", "O", "O", "O", "O", "O", "O", "In", "In", "Al", "Al", "Al", "Ga", "Ga", "Ga"], "cell": [[5.809, 0.0, 0.0], [-2.925066, 11.899769, 0.0], [0.0, 0.0, 3.116755]], "positions": [[0.145768, 1.763473, 0.0], [2.730091, 1.828496, 0.0], [0.08086, 5.777494, -0.0], [2.831987, 6.11677, 0.0], [0.20731, 10.056605, -0.0], [2.676841, 10.110533, 0.0], [4.335974, 0.114774, 1.558378], [1.464657, 3.661762, 1.558378], [4.296763, 3.858793, 1.558378], [-1.407776, 8.064167, 1.558378], [1.417323, 8.223108, 1.558378], [-1.449394, 11.843774, 1.558378], [2.943137, 3.968945, 0.0], [-0.047449, 7.909539, -0.0], [1.278497, 1.741991, 1.558378], [1.56791, 10.180794, 1.558378], [4.339036, 0.994394, 0.0], [-1.466101, 10.881719, -0.0], [0.01287, 4.787979, 1.558378], [2.881037, 7.112582, 1.558378]]}}], "superlattice": {"thicknesses_A": {"β-Al₀.₂₅In₀.₂₅Ga₁.₅O₃": 10.8, "β-Al₀.₇₅In₀.₅Ga₀.₇₅O₃": 10.9}, "atoms_held": [2, 5, 9, 12, 16, 19, 22, 25, 29, 32, 36, 39, 44, 47, 50, 53, 58, 61, 64, 67, 71, 74, 78, 81, 85, 88, 93, 96, 100, 103, 107, 110, 113, 116, 121, 124, 127, 130, 135, 138], "structure_before_relaxing_A": {"symbols": ["O", "O", "O", "O", "O", "O", "O", "O", "O", "O", "O", "O", "O", "O", "O", "O", "O", "O", "O", "O", "O", "O", "O", "O", "O", "O", "O", "O", "O", "O", "O", "O", "O", "O", "O", "O", "O", "O", "O", "O", "O", "O", "In", "In", "In", "In", "Ga", "Ga", "Ga", "Ga", "Ga", "Ga", "Al", "Al", "Al", "Al", "Ga", "Ga", "Ga", "Ga", "Ga", "Ga", "Ga", "Ga", "Ga", "Ga", "Ga", "Ga", "Ga", "Ga", "O", "O", "O", "O", "O", "O", "O", "O", "O", "O", "O", "O", "O", "O", "O", "O", "O", "O", "O", "O", "O", "O", "O", "O", "O", "O", "O", "O", "O", "O", "O", "O", "O", "O", "O", "O", "O", "O", "O", "O", "O", "O", "In", "In", "In", "In", "In", "In", "In", "Al", "Al", "Al", "Al", "Al", "Al", "Al", "Al", "Al", "Al", "Ga", "Ga", "Ga", "Ga", "Ga", "Ga", "Ga", "Ga", "Ga", "Ga", "Ga"], "cell": [[5.809, 0.0, 0.0], [-2.925066, 11.899769, 0.0], [0.0, 0.0, 21.703213]], "positions": [[0.108369, 1.820526, -0.0], [0.108369, 1.820526, 3.084163], [0.108369, 1.820526, 6.168326], [0.108369, 1.820526, 9.252489], [2.705071, 1.898684, 3.084163], [2.705071, 1.898684, 6.168326], [2.705071, 1.898684, 9.252489], [0.097661, 5.990014, -0.0], [0.097661, 5.990014, 3.084163], [0.097661, 5.990014, 6.168326], [0.097661, 5.990014, 9.252489], [2.887297, 6.192791, 3.084163], [2.887297, 6.192791, 6.168326], [2.887297, 6.192791, 9.252489], [0.155158, 9.88106, -0.0], [0.155158, 9.88106, 3.084163], [0.155158, 9.88106, 6.168326], [0.155158, 9.88106, 9.252489], [2.656668, 9.942785, 3.084163], [2.656668, 9.942785, 6.168326], [2.656668, 9.942785, 9.252489], [1.370911, 11.841044, 1.542082], [1.370911, 11.841044, 4.626245], [1.370911, 11.841044, 7.710408], [1.487696, 3.821811, 1.542082], [1.487696, 3.821811, 4.626245], [1.487696, 3.821811, 7.710408], [1.487696, 3.821811, 10.794571], [4.365185, 3.966412, 1.542082], [4.365185, 3.966412, 4.626245], [4.365185, 3.966412, 7.710408], [-1.253187, 8.006634, 1.542082], [-1.253187, 8.006634, 4.626245], [-1.253187, 8.006634, 7.710408], [-1.253187, 8.006634, 10.794571], [1.317648, 8.125497, 1.542082], [1.317648, 8.125497, 4.626245], [1.317648, 8.125497, 7.710408], [-1.466552, 11.758752, 1.542082], [-1.466552, 11.758752, 4.626245], [-1.466552, 11.758752, 7.710408], [-1.466552, 11.758752, 10.794571], [2.988538, 4.06399, -0.0], [2.988538, 4.06399, 3.084163], [2.988538, 4.06399, 6.168326], [2.988538, 4.06399, 9.252489], [-0.062183, 7.920304, 3.084163], [-0.062183, 7.920304, 6.168326], [-0.062183, 7.920304, 9.252489], [1.283253, 1.776055, 1.542082], [1.283253, 1.776055, 4.626245], [1.283253, 1.776055, 7.710408], [1.506962, 10.015277, 1.542082], [1.506962, 10.015277, 4.626245], [1.506962, 10.015277, 7.710408], [1.506962, 10.015277, 10.794571], [4.30332, 0.946083, -0.0], [4.30332, 0.946083, 3.084163], [4.30332, 0.946083, 6.168326], [4.30332, 0.946083, 9.252489], [-1.503131, 10.758053, 3.084163], [-1.503131, 10.758053, 6.168326], [-1.503131, 10.758053, 9.252489], [0.044103, 4.976214, 1.542082], [0.044103, 4.976214, 4.626245], [0.044103, 4.976214, 7.710408], [2.921489, 7.195474, 1.542082], [2.921489, 7.195474, 4.626245], [2.921489, 7.195474, 7.710408], [2.921489, 7.195474, 10.794571], [0.145768, 1.763473, 12.352948], [0.145768, 1.763473, 15.469703], [0.145768, 1.763473, 18.586458], [2.730091, 1.828496, 12.352948], [2.730091, 1.828496, 15.469703], [2.730091, 1.828496, 18.586458], [2.730091, 1.828496, -0.0], [0.08086, 5.777494, 12.352948], [0.08086, 5.777494, 15.469703], [0.08086, 5.777494, 18.586458], [2.831987, 6.11677, 12.352948], [2.831987, 6.11677, 15.469703], [2.831987, 6.11677, 18.586458], [2.831987, 6.11677, -0.0], [0.20731, 10.056605, 12.352948], [0.20731, 10.056605, 15.469703], [0.20731, 10.056605, 18.586458], [2.676841, 10.110533, 12.352948], [2.676841, 10.110533, 15.469703], [2.676841, 10.110533, 18.586458], [2.676841, 10.110533, -0.0], [4.335974, 0.114774, 10.794571], [4.335974, 0.114774, 13.911326], [4.335974, 0.114774, 17.028081], [4.335974, 0.114774, 20.144836], [1.464657, 3.661762, 13.911326], [1.464657, 3.661762, 17.028081], [1.464657, 3.661762, 20.144836], [4.296763, 3.858793, 10.794571], [4.296763, 3.858793, 13.911326], [4.296763, 3.858793, 17.028081], [4.296763, 3.858793, 20.144836], [-1.407776, 8.064167, 13.911326], [-1.407776, 8.064167, 17.028081], [-1.407776, 8.064167, 20.144836], [1.417323, 8.223108, 10.794571], [1.417323, 8.223108, 13.911326], [1.417323, 8.223108, 17.028081], [1.417323, 8.223108, 20.144836], [-1.449394, 11.843774, 13.911326], [-1.449394, 11.843774, 17.028081], [-1.449394, 11.843774, 20.144836], [2.943137, 3.968945, 12.352948], [2.943137, 3.968945, 15.469703], [2.943137, 3.968945, 18.586458], [-0.047449, 7.909539, 12.352948], [-0.047449, 7.909539, 15.469703], [-0.047449, 7.909539, 18.586458], [-0.047449, 7.909539, -0.0], [1.278497, 1.741991, 10.794571], [1.278497, 1.741991, 13.911326], [1.278497, 1.741991, 17.028081], [1.278497, 1.741991, 20.144836], [1.56791, 10.180794, 13.911326], [1.56791, 10.180794, 17.028081], [1.56791, 10.180794, 20.144836], [4.339036, 0.994394, 12.352948], [4.339036, 0.994394, 15.469703], [4.339036, 0.994394, 18.586458], [-1.466101, 10.881719, 12.352948], [-1.466101, 10.881719, 15.469703], [-1.466101, 10.881719, 18.586458], [-1.466101, 10.881719, -0.0], [0.01287, 4.787979, 10.794571], [0.01287, 4.787979, 13.911326], [0.01287, 4.787979, 17.028081], [0.01287, 4.787979, 20.144836], [2.881037, 7.112582, 13.911326], [2.881037, 7.112582, 17.028081], [2.881037, 7.112582, 20.144836]]}, "structure_after_relaxing_A": {"symbols": ["O", "O", "O", "O", "O", "O", "O", "O", "O", "O", "O", "O", "O", "O", "O", "O", "O", "O", "O", "O", "O", "O", "O", "O", "O", "O", "O", "O", "O", "O", "O", "O", "O", "O", "O", "O", "O", "O", "O", "O", "O", "O", "In", "In", "In", "In", "Ga", "Ga", "Ga", "Ga", "Ga", "Ga", "Al", "Al", "Al", "Al", "Ga", "Ga", "Ga", "Ga", "Ga", "Ga", "Ga", "Ga", "Ga", "Ga", "Ga", "Ga", "Ga", "Ga", "O", "O", "O", "O", "O", "O", "O", "O", "O", "O", "O", "O", "O", "O", "O", "O", "O", "O", "O", "O", "O", "O", "O", "O", "O", "O", "O", "O", "O", "O", "O", "O", "O", "O", "O", "O", "O", "O", "O", "O", "O", "O", "In", "In", "In", "In", "In", "In", "In", "Al", "Al", "Al", "Al", "Al", "Al", "Al", "Al", "Al", "Al", "Ga", "Ga", "Ga", "Ga", "Ga", "Ga", "Ga", "Ga", "Ga", "Ga", "Ga"], "cell": [[5.809, 0.0, 0.0], [-2.925066, 11.899769, 0.0], [0.0, 0.0, 21.703213]], "positions": [[0.153335, 1.814348, -0.087496], [0.110289, 1.838945, 3.078378], [0.108369, 1.820526, 6.168326], [0.153229, 1.809565, 9.327504], [2.701898, 1.886421, 3.096849], [2.705071, 1.898684, 6.168326], [2.697355, 1.875196, 9.299401], [0.103704, 5.79862, -0.042453], [0.078632, 5.973169, 3.06181], [0.097661, 5.990014, 6.168326], [0.094958, 5.967322, 9.283364], [2.853275, 6.145942, 3.116605], [2.887297, 6.192791, 6.168326], [2.85686, 6.138269, 9.226167], [0.200969, 10.023055, -0.01607], [0.164714, 9.902163, 3.093446], [0.155158, 9.88106, 6.168326], [0.163674, 9.918643, 9.24928], [2.65489, 9.986611, 3.091739], [2.656668, 9.942785, 6.168326], [2.659196, 10.024584, 9.260311], [1.398156, 11.901538, 1.521012], [1.370911, 11.841044, 4.626245], [1.379831, 11.873884, 7.730453], [1.487094, 3.780998, 1.54442], [1.487696, 3.821811, 4.626245], [1.479823, 3.812485, 7.710651], [1.474103, 3.711682, 10.808096], [4.335158, 3.904963, 1.530231], [4.365185, 3.966412, 4.626245], [4.367521, 3.958031, 7.713073], [-1.333018, 8.042386, 1.697538], [-1.253187, 8.006634, 4.626245], [-1.250744, 7.991735, 7.693533], [-1.324955, 8.034833, 10.639471], [1.358207, 8.165664, 1.626295], [1.317648, 8.125497, 4.626245], [1.329071, 8.137555, 7.718307], [-1.458542, 11.777902, 1.552294], [-1.466552, 11.758752, 4.626245], [-1.460895, 11.768511, 7.701318], [-1.450869, 11.82569, 10.792296], [2.950845, 4.027071, -0.007904], [2.985017, 4.025703, 3.092152], [2.988538, 4.06399, 6.168326], [2.976507, 4.015545, 9.248395], [-0.051027, 7.933103, 3.126405], [-0.062183, 7.920304, 6.168326], [-0.044672, 7.94025, 9.207595], [1.2679, 1.765545, 1.511622], [1.283253, 1.776055, 4.626245], [1.269969, 1.771737, 7.730933], [1.541669, 10.081764, 1.53773], [1.506962, 10.015277, 4.626245], [1.515094, 10.049124, 7.724817], [1.54571, 10.099287, 10.814231], [4.321956, 0.982761, -0.050483], [4.309319, 0.956255, 3.087894], [4.30332, 0.946083, 6.168326], [4.327415, 0.968597, 9.294471], [-1.493256, 10.765724, 3.085009], [-1.503131, 10.758053, 6.168326], [-1.486134, 10.803592, 9.265224], [0.022476, 4.891349, 1.560451], [0.044103, 4.976214, 4.626245], [0.041503, 4.976795, 7.717843], [2.900205, 7.158541, 1.594003], [2.921489, 7.195474, 4.626245], [2.923076, 7.183328, 7.710849], [2.904284, 7.155366, 10.750695], [0.149877, 1.756702, 12.367844], [0.145768, 1.763473, 15.469703], [0.147818, 1.77147, 18.571534], [2.739622, 1.843844, 12.329549], [2.730091, 1.828496, 15.469703], [2.7303, 1.83237, 18.590989], [2.688121, 1.873478, -0.058792], [0.116546, 5.787802, 12.379907], [0.08086, 5.777494, 15.469703], [0.079623, 5.77709, 18.576966], [2.881238, 6.1679, 12.324823], [2.831987, 6.11677, 15.469703], [2.839567, 6.130294, 18.594014], [2.883021, 6.176662, 0.021036], [0.199364, 10.022436, 12.358187], [0.20731, 10.056605, 15.469703], [0.207786, 10.039585, 18.56498], [2.688743, 10.037037, 12.356175], [2.676841, 10.110533, 15.469703], [2.687891, 10.075821, 18.570528], [2.678677, 10.029221, -0.013974], [4.323748, 0.02394, 10.87761], [4.336299, 0.099554, 13.917601], [4.335974, 0.114774, 17.028081], [4.334384, 0.048331, 20.063673], [1.473361, 3.659958, 13.908615], [1.464657, 3.661762, 17.028081], [1.47883, 3.684172, 20.121961], [4.331093, 3.920247, 10.803067], [4.297532, 3.854958, 13.910171], [4.296763, 3.858793, 17.028081], [4.294772, 3.865455, 20.136051], [-1.400932, 8.066033, 13.89829], [-1.407776, 8.064167, 17.028081], [-1.40923, 8.091492, 20.154384], [1.366962, 8.175127, 10.713348], [1.402719, 8.212187, 13.903122], [1.417323, 8.223108, 17.028081], [1.395659, 8.205279, 20.146985], [-1.446633, 11.841671, 13.904178], [-1.449394, 11.843774, 17.028081], [-1.455036, 11.833644, 20.137379], [2.954607, 4.010732, 12.345864], [2.943137, 3.968945, 15.469703], [2.94463, 3.988861, 18.579863], [-0.07049, 7.890232, 12.307754], [-0.047449, 7.909539, 15.469703], [-0.055268, 7.898277, 18.588584], [-0.077638, 7.894823, 0.035488], [1.313234, 1.754884, 10.844179], [1.27742, 1.744289, 13.920545], [1.278497, 1.741991, 17.028081], [1.312447, 1.749613, 20.097191], [1.560979, 10.155124, 13.915443], [1.56791, 10.180794, 17.028081], [1.565365, 10.128756, 20.119668], [4.340919, 0.991095, 12.375827], [4.339036, 0.994394, 15.469703], [4.342681, 1.002703, 18.564846], [-1.473207, 10.861945, 12.354625], [-1.466101, 10.881719, 15.469703], [-1.463768, 10.863144, 18.578758], [-1.478821, 10.841888, -0.024827], [0.040067, 4.870427, 10.779804], [0.016544, 4.783664, 13.91619], [0.01287, 4.787979, 17.028081], [0.01543, 4.783255, 20.131719], [2.879503, 7.12496, 13.908078], [2.881037, 7.112582, 17.028081], [2.881414, 7.135635, 20.148134]]}}, "run_times": ["r²SCAN relaxation of a strained layer in the DFT code, 2 runs (20 atoms): 46 to 48 s each on 16 vCPUs (AMD EPYC).", "r²SCAN bands and permittivity of a strained layer in the DFT code, 2 runs (20 atoms): 107 to 122 s each on 16 vCPUs (AMD EPYC).", "r²SCAN, HSE06, dielectric-dependent hybrid and spin–orbit levels of a strained layer in the DFT code, 2 runs (20 atoms): 70 to 103 s each on 16 vCPUs (AMD EPYC).", "r²SCAN relaxation of the superlattice (140 atoms): 133 s on 16 vCPUs (AMD EPYC)."]}